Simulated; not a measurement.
{"formula": "Ir2ZnSi", "space_group": "Fm-3m", "property": "Mössbauer parameters", "of": {"nucleus": "193Ir"}, "method": {"name": "r²SCAN", "program": "dft", "known_error": "In our tests its isomer shifts missed 7 measured ones by 0.12 mm/s on average, of a range of 2.5, but none was in an alloy."}, "notes": ["The parameters are for atoms at rest. They are calculated with harder PAW data than usual. Velocities are for the γ ray of 73 keV.", "The isomer shift is against Ir metal, from the density at the nucleus by a straight line that is fitted to the measured shifts of 7 sites. So few sites make the known error itself unsure, and five of them are complex ions, which we calculated in salts of our own choice.", "The values leave out spin–orbit coupling."], "caution": "The crystal's structure or ground state is in some doubt; see the notes after the results.", "values": {"sites": {"Ir": {"isomer_shift_mm_per_s": -1.09, "quadrupole_splitting_mm_per_s": 0}}}, "structure": {"cell": {"a": 5.939}, "sites": [["Ir", "8c", 0.25, 0.25, 0.25], ["Zn", "4a", 0, 0, 0], ["Si", "4b", 0.5, 0.5, 0.5]], "relaxed_in": "r²SCAN", "starting_structure": "a calculated one from the Alexandria database"}, "ground_state": {"method": "r²SCAN", "program": "dft", "energy_above_hull_meV_per_atom": 103, "magnetic_order": "none"}, "notes_on_the_results": {"notes": ["By Löwdin's projections, Ir's d orbitals hold 8.29 electrons. These counts move charge from anions to cations, so they compare only between sites with like neighbours, and to about 0.03 electron.", "The remaining notes are on the crystal's structure and ground state.", "Another structure of this formula, one from Alexandria in space group P4/mmm, lies 58 meV per atom below the crystal."]}, "run_times": {"this_property": ["r²SCAN single point with electric field gradients, 2 runs (4 atoms, 800 eV cutoff): 40 s (20×20×20 k-mesh) and 81 s (27×27×27 k-mesh) on 4 vCPUs (Intel Xeon).", "r²SCAN single point (4 atoms, 16×16×16 k-mesh): 14 s on 4 vCPUs (Intel Xeon).", "Together these used 9.0 vCPU-minutes."]}}